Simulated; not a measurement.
{"formula": "Cd5TeS4", "space_group": "I-4m2", "property": "point defect", "of": {"defect": "Li on Cd's site", "site": ["Cd", "4e", 0, 0, 0.4056]}, "method": {"name": "DD-RSH-CAM supercell at one k-point, with the atoms held where r²SCAN+rVV10 left them after a search in PBEsol, and corrected for its size", "program": "VASP 6.6.1, with our DFT code for the band gap and the permittivities, and pydefect 0.10.1 for the correction", "known_error": "Four deep acceptors' levels were 0.4 to 1.2 eV deeper than measured."}, "notes": ["The remaining notes are on the crystal's structure and ground state.", "Without spin–orbit coupling, a narrow gap in r²SCAN+rVV10 of a compound of Sb, Te, Hg or Tl can be too wide as well as too narrow.", "With spin–orbit coupling a gap in r²SCAN+rVV10 is usually too narrow, so it needn't be nearer the real one than the gap without."], "caution": "Some of these results are doubtful; see the notes after them.", "structure": {"cell": {"a": 4.256, "c": 29.538}, "sites": [["Cd", "2a", 0, 0, 0], ["Cd", "4e", 0, 0, 0.1896], ["Cd", "4e", 0, 0, 0.4056], ["Te", "2c", 0, 0.5, 0.25], ["S", "4f", 0, 0.5, 0.0472], ["S", "4f", 0, 0.5, 0.6418]], "relaxed_in": "r²SCAN+rVV10", "starting_structure": "a calculated one from the Materials Project"}, "values": {"stable_charges": null, "transition_levels": null}, "ground_state": {"method": "r²SCAN+rVV10", "program": "our DFT code", "energy_above_hull_meV_per_atom": 23, "magnetic_order": "none"}, "notes_on_the_results": {"notes": ["Charges from +1 to −1 were calculated, in a supercell of 50 atoms whose images lie 9.5 Å apart. There, at one mean-value k-point, away from Γ, VASP relaxed twelve defect structures with PBEsol, and then, with r²SCAN+rVV10, the best at each charge that the defect held. A relaxation stops, often at its first step in the second functional, once it is predicted to gain under 4 meV more in the first or 8 meV in the second, and that gain is counted. One that runs out of steps may have up to 50 meV left. The size correction (after Kumagai and Oba) uses a static permittivity of 9.4 to 9.6 by axis. Of three sites it is on the one that is lowest at a charge of −1, by 0.01 and 0.06 eV in PBEsol. Its other charges were started only there, and on another site its levels may differ.", "VASP then ran DD-RSH-CAM on three of the defect's structures and on the perfect cell, with the atoms held. Those are the states that were stable in r²SCAN or might become so, and the hybrid hasn't tested any other charge. The valence-band top is the perfect cell's highest level, moved by r²SCAN's step from its k-point to the true top, and the gap of 1.8 eV is DD-RSH-CAM's by our DFT code. These values leave out spin–orbit coupling, which narrows the ground state's gap by 0.15 eV. DD-RSH-CAM's share of exact exchange falls from 100% at short range to 17% at long range, which is the inverse of the crystal's electronic permittivity, and is half way between at 0.4 Å.", "Its levels in DD-RSH-CAM aren't settled, since at a charge of 0 a carrier has a wide orbital, which in so small a cell gains up to 0.3 eV too much by exchange with itself.", "Counting from the valence-band top, the study from r²SCAN+rVV10's energies, in HSE06's gap of 1.4 eV, has (0/−1) shallow, about 0.088 eV from the valence-band top by a hydrogen-like model.", "These further numbers aren't settled. By DD-RSH-CAM's own states, at +1, 0 and −1, (0/−1) lies 0.44 eV above the valence-band top. The energy of so spread a hole depends on the cell. At its one k-point, the perfect crystal's highest filled level lies 0.13 eV below the valence-band top, and the hole gains up to 0.27 eV by exchange with itself.", "The remaining notes are on the crystal's structure and ground state.", "Learned potentials relaxed some other structures of this formula and put them higher, and DFT didn't calculate them, so one may still be lower."]}, "run_times": {"this_property": ["Our DFT code, r²SCAN DFPT permittivity and Born charges with their ground state (10 atoms, 100 k-points, 675-point k-mesh for the density and further k-points of its own for the field's response): 73 s on 16 vCPUs (AMD EPYC).", "Our DFT code, RPA@r²SCAN dielectric matrix at one q-point with its ground state (10 atoms, 9 k-points, 1,116 empty bands, 150 eV screening cutoff): 52 s on 16 vCPUs (AMD EPYC).", "Our DFT code, DD-RSH-CAM single point (10 atoms, 81 k-points): 2.3 min on 16 vCPUs (AMD EPYC).", "Our DFT code, DD-RSH-CAM's screened stand-in single point with band energies (10 atoms, 81 k-points, bands at 1 k-point): 2.5 min on 16 vCPUs (AMD EPYC).", "Our DFT code, r²SCAN single point, 2 runs (10 atoms): 16 s (49 k-points) and 19 s (144 k-points) on 4 vCPUs.", "Our DFT code, r²SCAN single point with band energies, 2 runs (10 atoms, 100 k-points): 25 s (bands at 16 k-points) and 37 s (bands at 75 k-points) on 4 vCPUs (AMD EPYC).", "Our DFT code, HSE06 single point with band energies (10 atoms, 81 k-points, bands at 1 k-point): 1.8 min on 16 vCPUs (Intel Xeon).", "Our DFT code, r²SCAN single point with band energies (10 atoms, 81 k-points, bands at 4 k-points): 7 s on 4 vCPUs (AMD EPYC 9R45).", "Our DFT code, r²SCAN DFPT Γ-point phonons, permittivity and Born charges with their ground state (10 atoms, 100 k-points, 675-point k-mesh for the density and further k-points of its own for the field's response): 9 s on one H100 GPU.", "pydefect, finite-size charge corrections, 13 runs: 2 to 3 s each on 4 vCPUs (AMD EPYC), summing to 29 s.", "Its runs, timed or not, include those on the perfect crystal, and the semilocal search for the defect's structures."]}}